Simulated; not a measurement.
{"formula": "Hf2PdAu6", "space_group": "C2/m", "property": "optical response and colour of a metal", "method": {"name": "r²SCAN", "program": "dft", "known_error": "In our tests on 21 metals, its reflectance near 633 nm missed the measured one by 4 percentage points in the median, but by 19 to 28 in copper, TiN and AuAl₂, and in an earlier test by 38 in VN."}, "notes": ["The spectrum is that of independent particles, without local fields or spin–orbit coupling. The free electrons' damping isn't calculated, but taken as 0.1 eV. The transitions between bands are smeared by 0.1 eV, and their lifetimes, which would smooth peaks and dips, are left out.", "A reflectance is a flat surface's at normal incidence, and the colour is that of its mirror reflection in daylight. They and ε are means over polarisations. The film is free-standing and has that mean ε, and the sunlight is AM1.5G. The sphere is far smaller than the wavelength, and a value for a range is a mean over photon energy. The dip is the lowest clear local minimum from 390 to 750 nm, and its place is only rough.", "r²SCAN puts the filled d bands of Au too high, so any transitions from them begin too low, in a true metal by some tenths of an eV.", "The lowest plasmon is taken as the first energy at which ε₁ rises through zero with an ε₂ under 2, or under 5 if that zero is sharp. The strongest peak of energy loss can lie far higher. Over 8 eV ε₁ often grazes zero, so the plasmon can be many eV wide, and another zero could have counted. Its energy hasn't been tested against measurement."], "values": {"unscreened_plasma_energy_of_free_electrons_eV": 3.65, "least_unscreened_plasma_energy_over_polarisations_eV": 2.9, "polarisation_of_plasmon_and_onset": "in the direction in which the crystal conducts best", "lowest_plasmon_eV": 11.58, "interband_onset_eV": null, "reflectance_percent": {"450 nm": 47, "550 nm": 49, "633 nm": 51, "650 nm": 52}, "permittivity_at_633_nm": {"ε1": 1.4, "ε2": 19}, "dip_in_reflectance": {"wavelength_nm": 390, "reflectance_percent": 45}, "interband_ε2": {"0.5 eV": 59, "0.75 eV": 36, "1 eV": 34, "1.25 eV": 27, "1.5 eV": 23, "2 eV": 19, "3 eV": 14, "5 eV": 8.7}, "colour_CIELAB": {"L*": 76, "a*": 1, "b*": 2, "C*": 2}, "sunlight_absorbed_by_an_opaque_piece_percent": 45, "daylight_through_a_10_nm_film_percent": 26, "width_of_hyperbolic_range_eV": 0.0, "absorption_of_a_small_sphere_in_water_um2_per_um3": {"400 to 700 nm": 14, "700 to 1350 nm": 5.4}, "mean_interband_ε2_from_800_to_2500_nm": 33}, "structure": {"cell": {"a": 13.065, "b": 3.865, "c": 6.901, "beta": 113.13}, "sites": [["Hf", "4i", 0.4393, 0, 0.6783], ["Pd", "2a", 0, 0, 0], ["Au", "4i", 0.1047, 0, 0.6677], ["Au", "4i", 0.2221, 0, 0.3317], ["Au", "4i", 0.3408, 0, 0.0022]], "relaxed_in": "r²SCAN", "starting_structure": "a calculated one from the Alexandria database"}, "ground_state": {"method": "r²SCAN", "program": "dft", "energy_above_hull_meV_per_atom": 87, "magnetic_order": "none"}, "notes_on_the_results": {"notes": ["The free electrons' plasma energy is 3.65 eV (4.3 along b, 3.6 at 23° from c and 2.9 at 46° from a). The plasmon is given for light polarised in the direction in which the crystal conducts best. That polarisation's ε₁ first rises through zero at 2.67 eV, but with an ε₂ of 13 that is too damped to count as a plasmon. The lowest zero that is sharp, or has little loss, is the plasmon at 11.58 eV.", "For light polarised in the direction in which the crystal conducts best, the ε₂ of the transitions between bands is already over 1 at 0.3 eV, the lowest energy that is looked at, so no onset is given. A clear window, in which it stays under 1 just above the plasmon, is looked for only where the plasmon lies under 5 eV.", "At 633 nm, by axis, ε is −0.93 + 20i at 9° from c, −0.93 + 19i along b and 6.0 + 18i nearly perpendicular to the bc plane. Depending on the polarisation, the reflectance runs from 44 to 55%, a contrast of 11 points.", "The absorption of a small sphere of it in water has no strong, clear peak between 0.5 and 5 eV, but rises to 58 μm² per μm³ by 5 eV. The sphere's plasmon needs ε₁ near −3.5 and a small ε₂.", "From 0.82 eV to 2.97 eV, ε₁ is negative for one polarisation and positive for another, and that is the widest of several such stretches. But to count as hyperbolic it has to be larger in size than ε₂ in both, and no such range is 0.05 eV wide. Within that stretch it comes nearest at 1.29 eV, where ε is −5.5 + 29i along b and 4.6 + 23i at 44° from c."]}, "run_times": {"this_property": ["r²SCAN single point with independent-particle optics (9 atoms, 432 k-points, 156 bands, k·p interpolation between the k-points): 34 s on 16 vCPUs (AMD EPYC)."]}}